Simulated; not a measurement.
{"formula": "Bi4GeTe7", "space_group": "P-3m1", "property": "relaxed structure and ground state", "method": {"name": "vdW-DF-cx", "program": "VASP 6.6.1", "in_general": "The crystal is relaxed with density functional theory in VASP, a plane-wave PAW code, using vdW-DF-cx, a nonlocal van der Waals functional, with spin. DFT starts from a learned potential's guess (PET-MAD or PET-OMat) where that lies near the starting structure, and from the starting structure too where the guess goes far. A few collinear magnetic orders are tried wherever a moment survives, and the relaxation keeps the starting symmetry unless such an order lowers it. All this is at 0 K, for perfectly ordered crystals, without zero-point energy, spin–orbit coupling or a Hubbard U. VASP gives the energies, forces and stresses, and our own optimiser moves the atoms and the cell, with the stress corrected for the finite cutoff.", "caveats": ["Spin–orbit coupling, which is left out, may narrow or close this gap. In our tests on 266 insulators with bismuth, pooled over methods from PBE and r²SCAN to hybrids and G₀W₀, it took 0.45 eV off the gap in the median, and up to 1.7.", "The real crystal has Ge and Bi partly mixed. This is an ordered model of it."]}, "values": {"volume_Å3_per_atom": 32.55, "density_g_per_cm3": 7.66, "formation_energy_eV_per_atom": -0.197, "band_gap_eV": 0.37, "least_direct_gap_eV": 0.37, "magnetic_order": "none"}, "structure": {"cell": {"a": 4.353, "c": 23.797}, "sites": [["Bi", "2d", "1/3", "2/3", 0.1556], ["Bi", "2d", "1/3", "2/3", 0.4141], ["Ge", "1a", 0, 0, 0], ["Te", "1b", 0, 0, 0.5], ["Te", "2c", 0, 0, 0.2293], ["Te", "2d", "1/3", "2/3", 0.6597], ["Te", "2d", "1/3", "2/3", 0.9313]], "relaxed_in": "vdW-DF-cx", "starting_structure": "a calculated one from the Materials Project", "before_relaxation": {"space_group": "P-3m1", "cell": {"a": 4.383, "c": 24.914}, "sites": [["Bi", "2d", "1/3", "2/3", 0.1505], ["Bi", "2d", "1/3", "2/3", 0.4173], ["Ge", "1a", 0, 0, 0], ["Te", "1b", 0, 0, 0.5], ["Te", "2c", 0, 0, 0.2199], ["Te", "2d", "1/3", "2/3", 0.652], ["Te", "2d", "1/3", "2/3", 0.9335]]}}, "notes_on_the_results": {"notes": ["Relaxed Bi₄GeTe₇: space group P-3m1, 12 atoms in the primitive cell, 32.55 Å³ per atom, 7.66 g/cm³", "Neighbours: Bi1 and Bi2 have 6 Te at 3.07 to 3.26 Å [BiTe₆ octahedron, angles 84 to 93°]. Ge has 6 Te at 3.00 Å [GeTe₆ octahedron, angles 87 to 93°]. Te1 has 6 Bi at 3.24 Å. Te2 and Te3 have 3 Bi at 3.07 Å. Te4 has 3 Ge at 3.00 Å and 3 Bi at 3.26 Å.", "The strongest bonds, judged by their lengths, form layers, and the shortest contact between those is Te–Te at 3.65 Å.", "Formation energy: −0.197 eV per atom, from rhombohedral Bi (space group R-3m), Ge (space group Fd-3m) and trigonal Te (space group P3_121).", "Magnetism: no moments survive from a start with parallel spins.", "Band gap (vdW-DF-cx): 0.37 eV, direct, at A. Spin–orbit coupling, which is left out, may narrow or close this gap. In our tests on 266 insulators with bismuth, pooled over methods from PBE and r²SCAN to hybrids and G₀W₀, it took 0.45 eV off the gap in the median, and up to 1.7."]}, "run_times": {"this_calculation": ["VASP, vdW-DF-cx single point (12 atoms, 25 k-points, spin-polarised, light settings): 61 s on 16 vCPUs (AMD EPYC).", "The learned potential PET-OMat, finite-difference Hessian to precondition DFT's relaxation, 2 runs (12 atoms): 9 s each on 4 vCPUs (AMD EPYC).", "VASP, vdW-DF-cx relaxation, 2 runs (12 atoms): 5.7 min (98 k-points, 3 steps) and 6.0 min (27 k-points, 6 steps) on 16 vCPUs.", "VASP, vdW-DF-cx single point with band energies, 2 runs (12 atoms, 98 k-points): 1.7 min (bands at 7 k-points) and 2.8 min (bands at 48 k-points) on 16 vCPUs (AMD EPYC).", "Together these used 4.6 vCPU-hours."]}}